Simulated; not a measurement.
{"formula": "Ni2Rh7", "space_group": "P-31m", "property": "magnetic ground state among collinear orders", "method": {"name": "r²SCAN", "program": "dft", "known_error": "On metals of V to Ni other than oxides and halides in our tests, it told rightly whether a magnet has a net moment or is an antiferromagnet in 82 of 96, made strong magnets' net moments 14% too large on average, and gave moments to 13 of 22 that have no magnetic order. Its competing phases and elements may have used any of our builds. Put on one zero, their energies agreed within 0.13 meV per atom in nine of ten, but about one magnetic run in fifty ended in another state."}, "notes": ["The moments are spins alone, and a site's is that within a sphere whose radius is about 0.4 of its atom's shortest bond.", "A label such as Rh1 counts that element's sites, in the structure's order.", "Plain r²SCAN's moments in the antiferromagnetic metals that we tested were about right where the measured ones are large, but 1 to 2 μB too high where those are about 2 μB or less. Plain r²SCAN also gives moments, small or large, to many metals that have no magnetic order."], "caution": "Some of these results are doubtful; see the notes after them.", "values": {"magnetic_order": "antiferromagnetic", "kind_of_order_is_decided_in_this_method": true, "net_moment_μB_per_formula_unit": 0.0, "site_moments_μB": {"Ni": [1.01, -1.01], "Rh1": [0.74, -0.74], "Rh2": [0.26, -0.26]}, "list_of_orders": [{"order": "the ground state's order (spins opposed in none of the Ni–Ni pairs at 2.66 Å and all at 6.48 Å)", "energy_meV_per_magnetic_atom": -14.9}, {"order": "parallel spins", "energy_meV_per_magnetic_atom": 0}, {"order": "spins opposed in 2/3 of the Ni–Ni pairs at 2.66 Å and none at 6.48 Å (0.2 μB on Rh)", "energy_meV_per_magnetic_atom": 40}, {"order": "spins opposed in 1/3 of the Ni–Ni pairs at 2.66 Å and all at 6.48 Å (0.8 μB on Ni and no moment on Rh)", "energy_meV_per_magnetic_atom": 42}, {"order": "spins opposed in all of the Ni–Ni pairs at 2.66 Å and all at 6.48 Å (0.7 μB on Ni and no moment on Rh)", "energy_meV_per_magnetic_atom": 54}]}, "structure": {"cell": {"a": 4.605, "c": 6.469}, "sites": [["Ni", "2c", "1/3", "2/3", 0], ["Rh", "1a", 0, 0, 0], ["Rh", "6k", 0.3335, 0, 0.3275]], "relaxed_in": "r²SCAN", "starting_structure": "a calculated one from the Alexandria database"}, "ground_state": {"method": "r²SCAN", "program": "dft", "energy_above_hull_meV_per_atom": 37}, "notes_on_the_results": {"notes": ["By their coarse meshes of k-points, the list's energies can be several meV off.", "Spins are parallel out to 5.32 Å, and opposed in all of the Ni–Ni pairs at 6.47 Å and in all of the Rh1–Rh1 pairs at 6.47 Å. That leaves out the Rh atoms with smaller moments. The spins form alternating (001) layers, 6.5 Å apart.", "This is the lowest state found from 12 collinear starts. The list's distances and energies, per magnetic atom, are from rougher runs with fewer k-points, on the structure relaxed from parallel spins. With the two compared states relaxed and with the full k-points, this state lies 13.3 meV per magnetic atom below parallel spins. The list leaves out further states, from +44 up. The atoms that count as magnetic here are all of the Ni and 1/7 of the Rh.", "The ground state leaves out spin–orbit coupling, which is strong on Rh, and can change or remove the moments, and with them the order and any gap."]}}